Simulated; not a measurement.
{"material": "amorphous SiO₂/largely crystalline HfO₂ with an oxide layer of 75% Ta and 25% Mo", "family": "dipole layers between amorphous silica and largely crystalline hafnia", "design": {"dopant": "Mo", "codopant": "Ta", "share": 75}, "added_cations_1e14_per_cm2": {"Mo": 1.81, "Ta": 5.44}, "method": "Learned potentials made this structure. NEP89 quenched the two films, and PET-MAD relaxed them, and then, with every mass set to 25 u, melted the middle of the stack at 5000 K, held it at 3200 K for 4.5 ps, cooled it to 1400 K in 9 ps and then to 100 K, and relaxed it. r²SCAN at 500 eV (PAW, Γ point, dipole correction) then relaxed it for up to 12 steps, towards 0.12 eV/Å. Atoms tagged 0 stayed where the potentials put them, and those tagged 2 moved as one body. The undoped stacks' and crystalline oxides' values were calculated beforehand in the DFT code, with the same PAW files. A threshold shift is the vacuum step of a blank, which is the same stack with a layer of HfO₂, less this stack's.", "check_against_measurements": "This method missed its check: for six elements, differences between mean shifts were 0.32 V off, where 0.25 was allowed and predicting no change gives 0.44. That supports a large change's direction, and not its size. The other quantities are unchecked. No measured shift was compared for Mo.", "limits": "There is no silicon channel, gate metal or fixed charge, and the layer was put at the interface by hand. The potentials have no explicit long-range electrostatics. PET-MAD's energies favour large dipoles more than r²SCAN's do, so it probably exaggerates differences between layers. The slab's free faces can set its gap. The melt's height is fixed by an assumed volume for each oxide, which the added thickness mostly repeats.", "note": "This is one small glass. Its step scatters from glass to glass by 0.6 to 1.2 V, depending on the layer, so only the mean of many is a prediction. A state's shares are as the DFT code divides it among the atoms, and another division would give other shares.", "zero_of_the_shifts": "The blank only adds HfO₂ to HfO₂, which should shift nothing, yet its vacuum step lies 0.26 ± 0.05 V from that of the stack with no layer, for an unknown cause. So the zero of these shifts is unsure by about that much, and those from the blank were mostly more negative than the measured ones.", "threshold_shift_of_all_cells_V": {"mean": -0.332, "standard_error": 0.071, "cells": 123, "mean_from_the_stack_with_no_layer": -0.061}, "r2SCAN": {"vacuum_step_hafnia_less_silica_eV": 0.431, "slab_gap_eV": 2.049, "highest_filled_state_shares": {"Si": 0.0, "O": 0.95, "Hf": 0.04, "Ta": 0.0, "Mo": 0.0}, "lowest_empty_state_shares": {"Si": 0.01, "O": 0.4, "Hf": 0.02, "Ta": 0.0, "Mo": 0.56}, "threshold_shift_V": -0.827, "largest_force_left_eV_per_angstrom": 0.095, "dopants": {"Mo": {"effective_coordination_number": 4.5, "oxygen_bond_angstrom": 1.83, "share_of_its_oxygens_on_Si": 0.3, "share_of_its_oxygens_on_Hf": 0.7}, "Ta": {"effective_coordination_number": 5.49, "oxygen_bond_angstrom": 1.975, "share_of_its_oxygens_on_Si": 0.25, "share_of_its_oxygens_on_Hf": 0.68}}, "Si_O_Si_bridges": 40, "oxygens_on_one_Si": 16, "O_O_bonds": 0}, "structure_from_the_learned_potentials": {"cell_angstrom": [10.5, 10.5, 31.0], "elements": "Si O O Si Si Si Si O O Si Si O Si O O O O O O Si O O Si O O O O Si O Si O Si O O O O O O Si O O O Si O Si O Si Si O Si O Si Si O O Si O O O O O O O Si O Si O O O O O O O O O O Hf O O O O O O Hf Hf O Hf Hf Hf Hf O Hf O O Hf Hf Hf O O O O O O Hf Hf O O O O O O O Hf O O Hf O O O O O Hf O Hf O O O O O O O Hf O Hf O Hf Hf O O O Hf O Hf Hf O O O O Ta O Ta O Ta O O O O Ta O Ta O O O Mo O O Ta O O O O Mo O", "tags": "11100111110010101000110110011010100010101011100001110010100110110111010111121121121111111211121121112122112111212211122121112212122112112111221111111111111111111111111111111", "positions_angstrom": [[0.355, 0.942, 12.484], [2.837, 5.756, 10.023], [4.755, 0.566, 11.984], [3.596, 3.694, 6.599], [5.059, 10.08, 8.419], [8.582, 2.792, 12.031], [1.243, 6.87, 13.902], [0.63, 9.922, 12.031], [1.104, 0.456, 16.308], [9.113, 7.204, 16.625], [6.963, 6.134, 8.187], [6.933, 4.547, 8.477], [0.033, 9.107, 10.77], [4.485, 0.013, 5.209], [4.947, 5.656, 19.008], [4.47, 0.942, 7.723], [9.536, 1.522, 11.75], [0.477, 1.61, 7.866], [4.698, 9.013, 7.272], [1.615, 8.083, 7.058], [3.358, 3.372, 10.848], [9.364, 4.938, 9.215], [4.222, 6.594, 6.552], [0.537, 5.458, 11.217], [7.358, 2.306, 12.967], [10.227, 4.294, 7.208], [6.672, 10.283, 8.586], [4.898, 9.598, 11.316], [5.699, 0.921, 14.453], [5.058, 1.201, 6.206], [9.506, 3.901, 12.78], [3.952, 9.093, 5.808], [10.189, 10.279, 9.69], [4.401, 7.62, 5.272], [2.312, 8.982, 5.849], [0.42, 6.954, 6.986], [1.284, 8.393, 14.359], [8.428, 6.353, 7.484], [2.969, 4.169, 9.474], [5.656, 6.439, 7.295], [9.108, 8.444, 11.104], [4.059, 3.789, 8.147], [4.369, 0.964, 13.485], [1.637, 1.841, 12.101], [7.023, 1.888, 14.468], [4.502, 2.638, 5.755], [7.608, 0.792, 7.687], [0.862, 3.185, 7.683], [8.03, 2.126, 8.558], [8.171, 3.724, 9.148], [0.044, 0.946, 14.081], [1.751, 6.5, 11.01], [9.959, 5.845, 7.725], [2.048, 3.235, 6.583], [1.126, 7.902, 10.413], [10.395, 0.1, 8.12], [6.881, 7.119, 9.458], [1.39, 3.783, 9.11], [3.802, 5.15, 5.951], [4.374, 9.729, 9.793], [5.466, 8.55, 14.416], [8.996, 0.065, 7.258], [10.276, 6.39, 13.489], [2.72, 3.012, 12.307], [0.916, 9.347, 7.859], [9.814, 5.41, 12.281], [3.894, 2.522, 13.378], [6.468, 9.181, 11.398], [6.688, 1.162, 6.371], [3.955, 8.512, 11.983], [2.917, 7.122, 7.467], [7.925, 3.39, 10.708], [2.859, 8.023, 16.659], [3.884, 2.32, 21.669], [10.36, 5.55, 20.778], [6.757, 0.28, 25.791], [7.912, 4.268, 16.805], [7.163, 9.015, 19.22], [8.687, 6.057, 24.151], [0.841, 0.764, 21.151], [0.966, 5.064, 17.976], [9.951, 4.016, 23.41], [9.463, 2.846, 20.841], [4.619, 7.191, 13.314], [2.417, 1.9, 17.153], [9.162, 7.506, 21.94], [0.192, 4.08, 19.606], [2.87, 8.543, 20.649], [0.158, 2.39, 22.466], [5.285, 5.857, 24.66], [1.117, 8.414, 21.404], [5.583, 2.395, 22.847], [3.284, 5.343, 16.972], [3.597, 9.448, 24.619], [6.851, 10.391, 20.869], [10.366, 5.956, 22.791], [7.624, 7.635, 23.445], [6.617, 1.835, 21.221], [8.116, 1.094, 19.42], [0.226, 7.432, 16.891], [6.669, 4.858, 25.635], [7.129, 6.516, 20.016], [0.389, 7.558, 23.915], [5.517, 9.899, 24.6], [2.677, 1.401, 20.294], [6.379, 3.264, 18.24], [7.431, 2.723, 23.701], [6.245, 6.144, 22.95], [4.715, 8.138, 19.307], [3.297, 10.347, 21.616], [2.009, 2.52, 23.536], [1.024, 1.851, 18.726], [2.761, 0.592, 23.363], [6.083, 7.927, 24.771], [3.712, 7.653, 22.252], [5.42, 5.955, 21.154], [3.653, 5.175, 21.056], [6.402, 0.312, 22.984], [4.643, 4.144, 23.638], [1.75, 3.06, 15.767], [3.53, 6.588, 25.163], [2.92, 4.122, 22.489], [6.093, 6.661, 12.234], [9.952, 0.367, 19.489], [8.566, 9.314, 24.062], [9.91, 0.848, 23.506], [8.053, 0.676, 15.012], [8.922, 2.444, 25.74], [1.55, 3.286, 21.015], [1.858, 5.683, 23.128], [4.477, 1.334, 24.187], [6.701, 9.473, 15.636], [9.546, 2.717, 16.18], [8.199, 0.973, 24.621], [3.533, 2.8, 18.736], [10.266, 9.282, 22.769], [8.323, 4.1, 24.836], [5.245, 0.371, 19.647], [9.399, 0.277, 17.333], [6.351, 4.212, 21.121], [2.48, 7.716, 23.918], [1.476, 9.647, 23.667], [7.564, 3.042, 19.976], [2.329, 9.582, 15.525], [8.326, 7.09, 18.08], [2.293, 6.743, 12.59], [3.598, 0.265, 16.799], [2.845, 10.158, 19.136], [4.761, 9.863, 18.183], [8.883, 3.984, 18.575], [6.216, 7.011, 18.335], [4.379, 5.452, 14.323], [2.996, 4.398, 15.027], [1.772, 5.951, 15.149], [4.232, 3.229, 16.221], [6.306, 5.531, 17.026], [8.384, 8.396, 15.804], [7.428, 7.516, 11.18], [2.157, 7.162, 19.042], [4.711, 4.078, 17.88], [9.975, 8.874, 19.173], [7.041, 3.132, 15.435], [3.228, 0.041, 14.084], [9.8, 1.069, 15.828], [6.127, 0.167, 17.106], [5.691, 8.288, 17.016], [8.534, 8.035, 20.082], [8.934, 9.923, 21.124], [8.915, 5.732, 15.983], [6.858, 8.472, 21.689], [8.457, 6.008, 11.711], [1.846, 6.599, 17.445], [2.15, 4.19, 13.247]]}, "structure_after_r2SCAN": {"cell_angstrom": [10.5, 10.5, 31.0], "elements": "Si O O Si Si Si Si O O Si Si O Si O O O O O O Si O O Si O O O O Si O Si O Si O O O O O O Si O O O Si O Si O Si Si O Si O Si Si O O Si O O O O O O O Si O Si O O O O O O O O O O Hf O O O O O O Hf Hf O Hf Hf Hf Hf O Hf O O Hf Hf Hf O O O O O O Hf Hf O O O O O O O Hf O O Hf O O O O O Hf O Hf O O O O O O O Hf O Hf O Hf Hf O O O Hf O Hf Hf O O O O Ta O Ta O Ta O O O O Ta O Ta O O O Mo O O Ta O O O O Mo O", "tags": "11100111110010101000110110011010100010101011100001110010100110110111010111121121121111111211121121112122112111212211122121112212122112112111221111111111111111111111111111111", "positions_angstrom": [[0.4, 0.999, 12.57], [2.861, 5.785, 10.029], [4.848, 0.439, 12.08], [3.596, 3.694, 6.599], [5.059, 10.08, 8.419], [8.613, 2.812, 12.072], [1.24, 6.948, 13.946], [0.732, 10.011, 12.034], [1.088, 0.54, 16.42], [9.083, 7.365, 16.818], [6.963, 6.134, 8.187], [6.933, 4.547, 8.477], [0.092, 9.157, 10.826], [4.485, 0.013, 5.209], [4.902, 5.801, 19.159], [4.47, 0.942, 7.723], [9.575, 1.543, 11.81], [0.477, 1.61, 7.866], [4.698, 9.013, 7.272], [1.615, 8.083, 7.058], [3.352, 3.42, 10.878], [9.37, 4.921, 9.206], [4.222, 6.594, 6.552], [0.643, 5.42, 11.256], [7.41, 2.369, 13.056], [10.227, 4.294, 7.208], [6.672, 10.283, 8.586], [4.988, 9.545, 11.291], [5.734, 1.011, 14.554], [5.058, 1.201, 6.206], [9.54, 3.932, 12.802], [3.952, 9.093, 5.808], [10.185, 10.258, 9.69], [4.401, 7.62, 5.272], [2.312, 8.982, 5.849], [0.42, 6.954, 6.986], [1.278, 8.469, 14.427], [8.428, 6.353, 7.484], [2.963, 4.189, 9.492], [5.656, 6.439, 7.295], [9.186, 8.512, 11.284], [4.059, 3.789, 8.147], [4.434, 0.953, 13.533], [1.663, 1.928, 12.203], [7.044, 2.003, 14.565], [4.502, 2.638, 5.755], [7.608, 0.792, 7.687], [0.862, 3.185, 7.683], [8.03, 2.126, 8.558], [8.166, 3.724, 9.166], [0.075, 0.976, 14.164], [1.803, 6.529, 11.063], [9.959, 5.845, 7.725], [2.048, 3.235, 6.583], [1.14, 7.918, 10.453], [10.395, 0.1, 8.12], [6.898, 7.053, 9.516], [1.39, 3.783, 9.11], [3.802, 5.15, 5.951], [4.372, 9.754, 9.805], [5.445, 8.724, 14.6], [8.996, 0.065, 7.258], [10.287, 6.435, 13.481], [2.794, 3.058, 12.377], [0.916, 9.347, 7.859], [9.885, 5.42, 12.276], [4.027, 2.501, 13.305], [6.56, 9.194, 11.25], [6.688, 1.162, 6.371], [4.15, 8.361, 11.957], [2.917, 7.122, 7.467], [7.946, 3.365, 10.729], [2.816, 8.117, 16.759], [3.828, 2.44, 21.854], [10.278, 5.61, 20.958], [6.677, 0.388, 25.969], [7.893, 4.391, 16.936], [7.08, 9.144, 19.398], [8.607, 6.164, 24.329], [0.809, 0.903, 21.343], [0.927, 5.203, 18.148], [9.871, 4.124, 23.588], [9.436, 2.871, 20.944], [4.818, 7.286, 13.48], [2.375, 1.94, 17.334], [9.09, 7.622, 22.111], [0.161, 4.179, 19.755], [2.779, 8.679, 20.816], [0.092, 2.5, 22.651], [5.204, 5.964, 24.839], [1.024, 8.553, 21.553], [5.505, 2.505, 23.042], [3.24, 5.487, 17.116], [3.517, 9.556, 24.797], [6.774, 10.521, 21.07], [10.282, 6.064, 22.972], [7.543, 7.742, 23.623], [6.588, 1.972, 21.426], [7.998, 1.175, 19.58], [0.197, 7.582, 17.048], [6.589, 4.966, 25.813], [7.082, 6.672, 20.184], [0.309, 7.665, 24.093], [5.437, 10.007, 24.779], [2.637, 1.544, 20.47], [6.36, 3.408, 18.379], [7.351, 2.831, 23.879], [6.153, 6.268, 23.12], [4.641, 8.285, 19.457], [3.221, 10.472, 21.78], [1.929, 2.627, 23.714], [0.994, 1.994, 18.894], [2.681, 0.699, 23.541], [6.002, 8.035, 24.949], [3.595, 7.793, 22.417], [5.398, 6.028, 21.309], [3.621, 5.277, 21.241], [6.322, 0.42, 23.162], [4.563, 4.251, 23.816], [1.863, 3.134, 15.91], [3.45, 6.696, 25.341], [2.845, 4.246, 22.665], [6.478, 6.871, 12.615], [9.878, 0.572, 19.695], [8.486, 9.422, 24.24], [9.83, 0.956, 23.684], [8.068, 0.804, 15.152], [8.842, 2.551, 25.918], [1.504, 3.408, 21.187], [1.778, 5.79, 23.306], [4.397, 1.442, 24.365], [6.682, 9.652, 15.841], [9.602, 2.909, 16.128], [8.119, 1.08, 24.8], [3.522, 2.915, 18.841], [10.185, 9.397, 22.963], [8.243, 4.207, 25.014], [5.168, 0.502, 19.851], [9.408, 0.637, 17.51], [6.359, 4.343, 21.242], [2.4, 7.823, 24.097], [1.396, 9.754, 23.845], [7.52, 3.12, 20.107], [2.313, 9.667, 15.612], [8.314, 7.243, 18.28], [2.288, 6.812, 12.642], [3.573, 0.343, 16.916], [2.801, 10.33, 19.263], [4.729, 10.0, 18.367], [8.874, 4.042, 18.68], [6.176, 7.154, 18.513], [4.409, 5.581, 14.434], [3.007, 4.554, 15.172], [1.725, 6.038, 15.222], [4.346, 3.477, 16.292], [6.311, 5.68, 17.198], [8.377, 8.586, 16.017], [7.552, 7.536, 11.211], [2.103, 7.327, 19.194], [4.693, 4.225, 17.999], [9.888, 9.105, 19.316], [7.059, 3.256, 15.523], [3.263, 0.091, 14.174], [9.809, 1.227, 15.923], [6.093, 0.342, 17.291], [5.671, 8.45, 17.193], [8.482, 8.205, 20.258], [8.863, 10.062, 21.311], [8.874, 5.899, 16.162], [6.805, 8.598, 21.864], [8.589, 5.981, 11.544], [1.803, 6.736, 17.604], [2.287, 4.224, 13.366]]}, "run_times": ["melt and quench of 2 cells with the learned potential PET-MAD, 64 runs (173 atoms): 2,261 to 5,002 s each on 4 vCPUs (AMD EPYC, Intel Xeon).", "r²SCAN relaxation, 128 runs (173 atoms): 143 to 1,154 s each on 16 vCPUs (AMD EPYC, Intel Xeon).", "HSE06 single point, 4 runs (173 atoms): 465 to 1,065 s each on 16 vCPUs (AMD EPYC, Intel Xeon)."]}